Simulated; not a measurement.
{"formula": "ZrPt7Si2", "space_group": "I4/mmm", "property": "electric field gradients and quadrupole couplings", "method": {"name": "r²SCAN", "program": "dft", "known_error": "These runs use's own PAW data, which differ from the ground state's."}, "notes": ["The gradients are for atoms at rest. Vzz is the tensor's principal value of largest size. A coupling is the size of eQVzz/h, for the isotope's tabulated quadrupole moment Q (Stone, IAEA, INDC(NDS)-0833, 2021). A site's number counts its element's sites in the structure's order.", "Spin–orbit coupling is left out, which can move the gradients at and beside Pt. In our tests it moved some heavy elements' by next to nothing, and Bi's in Bi₂Se₃ by over half."], "caution": "Some of these results are doubtful; see the notes after them.", "values": {"sites": {"Zr": {"Vzz_1e21_V_per_m2": -0.69, "asymmetry": 0.0, "isotope": "91Zr", "quadrupole_coupling_size_MHz": 2.94, "highest_NQR_line_MHz": 0.883}, "Pt1": {"Vzz_1e21_V_per_m2": -11.6, "asymmetry": 0.0, "Vzz_axis": "along c"}, "Pt2": {"Vzz_1e21_V_per_m2": 2.9, "asymmetry": 0.0, "Vzz_axis": "along c"}, "Pt3": {"Vzz_1e21_V_per_m2": -5.55, "asymmetry": 0.62, "Vzz_axis": "at right angles to c"}, "Si": {"Vzz_1e21_V_per_m2": 0.38, "asymmetry": 0.0}}}, "structure": {"cell": {"a": 3.991, "c": 19.793}, "sites": [["Zr", "2a", 0, 0, 0], ["Pt", "2b", 0, 0, 0.5], ["Pt", "4d", 0, 0.5, 0.25], ["Pt", "8g", 0, 0.5, 0.1038], ["Si", "4e", 0, 0, 0.3239]], "relaxed_in": "r²SCAN", "starting_structure": "a guess, made by putting other elements into another crystal's structure, and relaxing or resizing it with learned potentials"}, "ground_state": {"method": "r²SCAN", "program": "dft", "energy_above_hull_meV_per_atom": 3, "magnetic_order": "none"}, "notes_on_the_results": {"notes": ["At Pt2, a coarser mesh of k-points changes the gradient by 6%.", "By Löwdin's projections in the DFT code, Pt1's d orbitals hold 9.01 electrons, and dxy + dx²−y² − (dxz + dyz)/2 − dz² is −0.01, with z along the axis of Vzz; Pt2's d orbitals hold 9.00 electrons, and dxy + dx²−y² − (dxz + dyz)/2 − dz² is −0.01, with z along the axis of Vzz; Pt3's d orbitals hold 8.99 electrons, and dxy + dx²−y² − (dxz + dyz)/2 − dz² is +0.09, with z along the axis of Vzz. These counts move charge from anions to cations, so they compare only between sites with like neighbours, and to about 0.03 electron. A positive imbalance makes Vzz more positive, but uneven p orbitals, which aren't counted, often outweigh it.", "The gradient at Pt1, Pt2 and Pt3 is what is left of large parts that cancel.", "At Zr and Si, a coarser mesh of k-points may change the gradient by up to a quarter, or by 0.04 × 10²¹ V/m² where it is small.", "We haven't compared a gradient at Pt1, Pt2 and Pt3 with measurement, so the known error doesn't cover it."]}, "run_times": {"this_property": ["r²SCAN single point with electric field gradients (10 atoms, 2,700 k-points): 60 s on 4 vCPUs (Intel Xeon).", "r²SCAN single point with electric field gradients on a coarser k-mesh as a check (10 atoms, 1,152 k-points): 57 s on 4 vCPUs (Intel Xeon).", "r²SCAN single point (10 atoms, 675 k-points): 27 s on 4 vCPUs (AMD EPYC).", "Together these used 9.6 vCPU-minutes."]}}